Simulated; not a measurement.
{"formula": "Ag2NiO3", "space_group": "P-3m1", "property": "relaxed structure and formation energy", "method": {"name": "r²SCAN+U (U = 2.4 eV on Ni)", "program": "dft", "known_error": "On oxides and halides with a U in our tests, it missed measured formation enthalpies by 0.03 eV per atom and volumes by 1% on average. Its competing phases and elements may have used any of our builds. Put on one zero, their energies agreed within 0.13 meV per atom in nine of ten, but about one magnetic run in fifty ended in another state."}, "notes": ["A learned potential took the relaxation's first steps, and DFT finished it. No distortion of lower symmetry was looked for, except any that an order of spins or orbitals brings, so the crystal may be unstable against one.", "The hull is built from a list of measured and predicted phases of these elements, in the same method. Most of those were relaxed by a learned potential and then loosely by DFT, which in a few left the potential's cell as it was.", "The energies of the metals with a U, and of O₂, F₂ and Cl₂, each have a shift that is fitted to measured formation enthalpies.", "The states at the Fermi level are averaged over about 0.1 eV.", "A label such as O1 counts that element's sites, in the structure's order.", "The formation energy is relative to fcc Ag, Ni's fitted energy and O₂'s fitted energy.", "Our list of phases has no other structure of this formula, so none was compared.", "A non-collinear magnetic order, of which none was calculated, may be lower.", "r²SCAN+U can choose the wrong magnetic order, or give one to a crystal that really has none."], "caution": "Some of these results are doubtful; see the notes after them.", "values": {"formation_energy_eV_per_atom": -0.456, "energy_above_hull_meV_per_atom": 127, "band_gap_eV": 0.0, "states_at_fermi_level_per_eV_per_atom": 0.37, "unenhanced_sommerfeld_coefficient_mJ_per_K2_per_mol_of_atoms": 0.87, "density_g_per_cm3": 7.96, "volume_Å3_per_atom": 11.22, "magnetic_order": "ferrimagnetic", "kind_of_order_is_decided_in_this_method": true, "net_moment_μB_per_formula_unit": 0.0, "dimensions_of_bonding": 3, "is_polar": false, "nearest_neighbours_Å": {"Ni–O": 2.05, "Ag–O": 2.3}, "neighbours": {"Ag": "6 O (3 at 2.30 and 3 at 2.41 Å) and 6 Ag at 3.05 Å [AgO₆ octahedron, angles 79 to 99°]", "Ni": "6 O at 2.05 Å [NiO₆ octahedron, angles 84 to 96°]", "O1": "6 Ag at 2.30 Å", "O2": "3 Ni at 2.05 Å and 3 Ag at 2.41 Å"}, "shortest_distances_of_other_pairs_Å": {"Ni–Ni": 3.05, "Ag–Ni": 3.21}, "lowest_mixture_of_other_formulas": [{"formula": "AgNiO2", "space_group": "P6_3/mmc", "share_of_atoms": 0.667, "formation_energy_eV_per_atom": -0.76, "structure_is_from": "the Materials Project"}, {"formula": "AgO", "space_group": "P2_1/c", "share_of_atoms": 0.333, "formation_energy_eV_per_atom": -0.23, "structure_is_from": "the Materials Project"}], "energy_above_that_mixture_meV_per_atom": 127}, "structure": {"cell": {"a": 3.053, "c": 8.335}, "sites": [["Ag", "2d", "1/3", "2/3", 0.3219], ["Ni", "1a", 0, 0, 0], ["O", "1b", 0, 0, 0.5], ["O", "2d", "1/3", "2/3", 0.8746]], "relaxed_in": "r²SCAN+U (U = 2.4 eV on Ni)", "before_relaxation": {"source": "a calculated one from the Open Quantum Materials Database", "space_group": "P-3m1", "cell": {"a": 3.128, "c": 7.977}, "sites": [["Ag", "2d", "1/3", "2/3", 0.3204], ["Ni", "1a", 0, 0, 0], ["O", "1b", 0, 0, 0.5], ["O", "2d", "1/3", "2/3", 0.8696]]}}, "notes_on_the_results": {"notes": ["Through its 6 O, Ag shares edges with 9 Ag and 3 Ni, and corners with 3 Ag (Ag–O–Ag 180°) and 3 Ni. Through its 6 O, Ni shares edges with 6 Ag and 6 Ni, and corners with 6 Ag.", "Occupations of the d shells' natural orbitals, out of 1 for each spin, with U = 2.4 eV on Ni: Ni, majority 1.00 × 3, 0.93 × 2 and minority 1.00 × 3, 0.19 × 2.", "The electrons with a U may settle in several states, and this is the lowest that a search found in this cell.", "The crystal comes out as a metal with its U, which suits insulators: a U favours moments, and an order of charges or orbitals that would open a gap can be missed."]}, "run_times": {"relaxation_and_ground_state": ["The learned potential PET-OMat, first guess at the structure, which DFT may not use (6 atoms): 9 s on 4 vCPUs (Intel Xeon).", "r²SCAN+U single point, 4 runs (6 atoms, spin-polarised): from 23 s (484 k-points, light settings) to 54 s (144 k-points) on 4 vCPUs (AMD EPYC), summing to 2.6 min.", "r²SCAN+U search for the lowest filling of the orbitals, 2 runs (6 atoms, 50 k-points, spin-polarised, light settings): 4 s each on 4 vCPUs (AMD EPYC).", "r²SCAN+U single point, 14 runs: from 5 s (6 atoms, 72 k-points, spin-polarised, light settings) to 24 s (6 atoms, 1,764 k-points, spin-polarised) on 4 vCPUs (AMD EPYC), summing to 2.7 min.", "r²SCAN+U single point, 6 runs (spin-polarised): from 9 s (12 atoms, 288 k-points, light settings) to 23 s (24 atoms, 441 k-points) on 16 vCPUs (AMD EPYC), summing to 74 s.", "r²SCAN+U relaxation, 2 runs (spin-polarised, 5 steps): 11 s (6 atoms, 576 k-points) and 20 s (24 atoms, 144 k-points) on 16 vCPUs (AMD EPYC).", "r²SCAN+U single point with band energies (6 atoms, 1,764 k-points, bands at 323 k-points, spin-polarised): 14 s on 16 vCPUs (AMD EPYC).", "r²SCAN+U single point with band energies, 2 runs (6 atoms, 1,764 k-points, spin-polarised): 19 s (bands at 11 k-points) and 21 s (bands at 19 k-points) on 4 vCPUs (AMD EPYC).", "Together these used 57 vCPU-minutes."]}}